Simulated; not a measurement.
{"formula": "Ni20Al3B6", "space_group": "Fm-3m", "property": "relaxed structure and formation energy", "method": {"name": "r²SCAN", "program": "dft", "known_error": "On alloys and other crystals with few anions or none in our tests, it missed measured formation enthalpies by 0.05 eV per atom and volumes by 1.5% on average. Its competing phases and elements may have used one too. Put on one zero, their energies agreed within 0.13 meV per atom in nine of ten, but about one magnetic run in fifty ended in another state."}, "notes": ["A learned potential took the relaxation's first steps, and DFT finished it. No distortion of lower symmetry was looked for, except any that an order of spins or orbitals brings, so the crystal may be unstable against one.", "The hull is built from a list of measured and predicted phases of these elements, in the same method. Most of those were relaxed by a learned potential and then loosely by DFT, which in a few left the potential's cell as it was.", "In our tests the cohesive energies of 22 transition metals missed by 0.4 eV per atom on average, and a compound carries its elements' errors in proportion.", "The states at the Fermi level are averaged over about 0.1 eV.", "A label such as Ni1 counts that element's sites, in the structure's order.", "The formation energy is relative to ferromagnetic fcc Ni, fcc Al and α-rhombohedral B.", "Our list of phases has no other structure of this formula, so none was compared."], "structure": {"cell": {"a": 10.381}, "sites": [["Ni", "32f", 0.3825, 0.3825, 0.3825], ["Ni", "48h", 0, 0.1691, 0.1691], ["Al", "4a", 0, 0, 0], ["Al", "8c", 0.25, 0.25, 0.25], ["B", "24e", 0.2741, 0, 0]], "relaxed_in": "r²SCAN", "before_relaxation": {"source": "a calculated one from the Materials Project", "space_group": "Fm-3m", "cell": {"a": 10.38}, "sites": [["Ni", "32f", 0.3825, 0.3825, 0.3825], ["Ni", "48h", 0, 0.1692, 0.1692], ["Al", "4a", 0, 0, 0], ["Al", "8c", 0.25, 0.25, 0.25], ["B", "24e", 0.2739, 0, 0]]}}, "values": {"formation_energy_eV_per_atom": -0.395, "energy_above_hull_meV_per_atom": 0, "cohesive_energy_eV_per_atom": 5.26, "band_gap_eV": 0.0, "states_at_fermi_level_per_eV_per_atom": 0.44, "unenhanced_sommerfeld_coefficient_mJ_per_K2_per_mol_of_atoms": 1.04, "density_g_per_cm3": 7.84, "volume_Å3_per_atom": 9.64, "magnetic_order": "none", "dimensions_of_bonding": 3, "is_polar": false, "nearest_neighbours_Å": {"Ni–B": 2.06, "Ni–Al": 2.38}, "neighbours": {"Ni1": "3 B at 2.06 Å, 1 Al at 2.38 Å and 9 Ni (3 at 2.44 and 6 at 2.58 Å)", "Ni2": "2 B at 2.07 Å (154° apart), 9 Ni (1 at 2.37, 4 at 2.48 and 4 at 2.58 Å) and 3 Al (1 at 2.48 and 2 at 2.85 Å)", "Al1": "12 Ni at 2.48 Å", "Al2": "16 Ni (4 at 2.38 and 12 at 2.85 Å)", "B": "8 Ni (4 at 2.06 and 4 at 2.07 Å) [BNi₈ square antiprism]"}, "lowest_mixture_of_other_formulas": [{"formula": "Ni41Al5B12", "space_group": "R-3m", "share_of_atoms": 0.897, "formation_energy_eV_per_atom": -0.365, "structure_is_from": "the Materials Project"}, {"formula": "Ni12AlB8", "space_group": "Cmce", "share_of_atoms": 0.056, "formation_energy_eV_per_atom": -0.328, "structure_is_from": "the Materials Project"}, {"formula": "NiAl", "space_group": "Pm-3m", "share_of_atoms": 0.047, "formation_energy_eV_per_atom": -0.676, "structure_is_from": "the Materials Project"}], "energy_above_that_mixture_meV_per_atom": -18}, "notes_on_the_results": {"notes": ["The relaxed crystal is itself among the listed phases, one from the Materials Project, and the Materials Project or the COD lists a sample in its space group.", "No lower state came from starting with parallel spins."]}, "run_times": {"relaxation_and_ground_state": ["r²SCAN single point, 4 runs (29 atoms): from 13 s (5×5×5 k-mesh, light settings) to 27 s (5×5×5 k-mesh, spin-polarised, light settings) on 4 vCPUs (AMD EPYC), summing to 75 s.", "r²SCAN single point (29 atoms, 7×7×7 k-mesh): 11 s on 16 vCPUs (AMD EPYC).", "r²SCAN relaxation (29 atoms, 5×5×5 k-mesh, 5 steps): 11 s on 16 vCPUs (AMD EPYC).", "r²SCAN single point with band energies (29 atoms, 6×6×6 k-mesh, bands at 47 k-points): 15 s on 16 vCPUs (AMD EPYC).", "Together these used 15 vCPU-minutes."]}}